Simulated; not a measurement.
{"formula": "Tb(CH3ON)2(HCO2)3", "space_group": "C2", "property": "electric field gradients and quadrupole couplings", "method": {"name": "r²SCAN", "program": "our DFT code", "known_error": "In our tests on 74 crystals, 83 quadrupole couplings of various elements lay typically 10% from the measured ones, and within 25% four times in five, though small ones can be far off."}, "notes": ["The gradients are for atoms at rest. Vzz is the tensor's principal value of largest size. A coupling is the size of eQVzz/h, for the isotope's tabulated quadrupole moment Q (Stone, IAEA, INDC(NDS)-0833, 2021). A site's number counts its element's sites in the structure's order.", "Our tests had no ²H, and no ¹⁴N in a molecule. Where water or a CH₃, NH₃ or NH₄ group turns, a measured coupling is an average, and can be far smaller.", "Any hyperfine field from the 4f moments of Tb is left out.", "The remaining notes are on the crystal's structure and ground state.", "Another structure of this formula may hold other molecules, as an isomer does, and then isn't a form of the same compound.", "Tb is calculated as trivalent, with its 4f electrons held in the core, so their moment and levels are left out. Its PAW file is pslibrary's, regenerated with an added f projector that was set by agreement with VASP.", "Tb's filled 4f level can really lie above the anions' bands, and narrow the gap greatly.", "The gap in r²SCAN is usually too narrow, unless a real 4f level lies inside it."], "caution": "The crystal's structure or ground state is in some doubt; see the notes after the results.", "values": {"sites": {"N": {"Vzz_1e21_V_per_m2": -5.34, "asymmetry": 0.25, "Vzz_axis": "at 89° to the line to its nearest atom, an H", "isotope": "14N", "quadrupole_coupling_size_MHz": 2.64, "highest_NQR_line_MHz": 2.14}, "H1": {"Vzz_1e21_V_per_m2": 2.64, "asymmetry": 0.06, "isotope": "2H", "quadrupole_coupling_size_MHz": 0.182, "highest_NQR_line_MHz": 0.14}, "H2": {"Vzz_1e21_V_per_m2": 2.62, "asymmetry": 0.07, "isotope": "2H", "quadrupole_coupling_size_MHz": 0.181, "highest_NQR_line_MHz": 0.139}, "H3": {"Vzz_1e21_V_per_m2": 3.44, "asymmetry": 0.15, "isotope": "2H", "quadrupole_coupling_size_MHz": 0.238, "highest_NQR_line_MHz": 0.187}, "H4": {"Vzz_1e21_V_per_m2": 2.54, "asymmetry": 0.04, "isotope": "2H", "quadrupole_coupling_size_MHz": 0.176, "highest_NQR_line_MHz": 0.134}, "H5": {"Vzz_1e21_V_per_m2": 3.14, "asymmetry": 0.16, "isotope": "2H", "quadrupole_coupling_size_MHz": 0.217, "highest_NQR_line_MHz": 0.171}, "Tb": {"Vzz_1e21_V_per_m2": null}, "C1": {"Vzz_1e21_V_per_m2": 4.54, "asymmetry": 0.56}, "C2": {"Vzz_1e21_V_per_m2": 3.97, "asymmetry": 0.45}, "C3": {"Vzz_1e21_V_per_m2": 4.14, "asymmetry": 0.44}, "O1": {"Vzz_1e21_V_per_m2": -11.7, "asymmetry": 0.6, "isotope": "17O", "quadrupole_coupling_size_MHz": 7.25, "highest_NQR_line_MHz": 2.05}, "O2": {"Vzz_1e21_V_per_m2": -12.5, "asymmetry": 0.71, "isotope": "17O", "quadrupole_coupling_size_MHz": 7.72, "highest_NQR_line_MHz": 2.14}, "O3": {"Vzz_1e21_V_per_m2": -12.8, "asymmetry": 0.43, "isotope": "17O", "quadrupole_coupling_size_MHz": 7.94, "highest_NQR_line_MHz": 2.31}, "O4": {"Vzz_1e21_V_per_m2": -11.7, "asymmetry": 0.71, "isotope": "17O", "quadrupole_coupling_size_MHz": 7.23, "highest_NQR_line_MHz": 2.01}}}, "structure": {"cell": {"a": 11.339, "b": 7.078, "c": 6.542, "beta": 109}, "sites": [["N", "4c", 0.1506, 0, 0.9709], ["H", "2a", 0, 0.3987, 0], ["H", "4c", 0.0128, 0.0217, 0.6829], ["H", "4c", 0.1245, 0.8637, 0.9758], ["H", "4c", 0.1883, 0.8549, 0.393], ["H", "4c", 0.2184, 0.0591, 0.0978], ["Tb", "2b", 0, 0.4824, 0.5], ["C", "2a", 0, 0.553, 0], ["C", "4c", 0.089, 0.0992, 0.7998], ["C", "4c", 0.2395, 0.7813, 0.5446], ["O", "4c", 0.004, 0.6366, 0.8321], ["O", "4c", 0.1123, 0.2663, 0.7673], ["O", "4c", 0.1469, 0.3131, 0.3706], ["O", "4c", 0.177, 0.67, 0.6205]], "relaxed_in": "r²SCAN", "starting_structure": "a measured one from the Crystallography Open Database"}, "ground_state": {"method": "r²SCAN", "program": "our DFT code", "energy_above_hull_meV_per_atom": 122, "magnetic_order_without_4f_moments": "none"}, "notes_on_the_results": {"notes": ["In 10²¹ V/m², Vzz comes out as +5.16 (asymmetry 0.70) at Tb. That isn't given as a value, since the 4f electrons are frozen as a round shell, which leaves out their own gradient.", "By Löwdin's projections, N's p orbital along the axis of Vzz holds 1.57 electrons, and the two across it 1.30 each on average. These counts move charge from anions to cations, so they compare only between sites with like neighbours, and to about 0.03 electron. In our tests such counts followed large changes of a gradient, but not always those of about 10%.", "The remaining notes are on the crystal's structure and ground state.", "Another structure of this formula, a measured one (COD 1562662) in space group C222_1, lies 6 meV per atom below the crystal."]}, "run_times": {"this_property": ["Our DFT code, r²SCAN single point with electric field gradients (25 atoms, 180 k-points): 12 s on 16 vCPUs (AMD EPYC).", "Our DFT code, r²SCAN single point (25 atoms, 180 k-points): 18 s on 16 vCPUs (AMD EPYC).", "Together these used 8.0 vCPU-minutes."]}}